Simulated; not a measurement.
{"formula": "Ba2NiCuAs2", "space_group": "P-6m2", "property": "orbital make-up of the electronic states", "method": {"name": "r²SCAN, with Löwdin's projections of the states", "program": "our DFT code", "known_error": "In our tests on 61 crystals, our DFT code and VASP agreed within 0.05 eV on a centre and 1 point on a share nine times in ten, but another choice of orbitals often changes a share by 10 to 60% of itself, and typically moves a centre by 0.1 eV, or by 0.3 for an early metal's d and 0.7 for a metal's p."}, "notes": ["Our DFT code projects the states on free atoms' orbitals, made orthogonal by Löwdin's method, and our own script averages over energy, so counts and shares are approximate.", "A shell's centre is the mean energy of the middle 80% of its filled states, over all its element's atoms, and its marks are the means around their 10% and 90% points. Its count includes its share of the bonds, so a formally empty shell has one too.", "Energies are from the Fermi level, and states are counted down to −12 eV, or −17 for Ba 5p, As 4s and As 4p. A shell may have gaps between its marks, so its centre is a mean and needn't be a level. Weight in a distant band can pull a mark far out, and the centre too.", "Densities of states are of both spins, and are converged to about 5%, except beside narrow peaks and in dips. Those at the Fermi level are averaged over about 0.1 eV, so beside a steep edge they take in its tail.", "The rest of the states lies in shells that aren't named, such as most elements' outer s, or in no orbital, as between the atoms. Most metals' empty p shells aren't projected on, so their neighbours' counts and shares take in part of that weight.", "The empty d shell of Ba is projected on for the shares, and not for the counts.", "The d shell of Ba is wide enough to take in part of the neighbours' states, so its weight at the Fermi level can be too high.", "These states are calculated without spin–orbit coupling, which would split Ba 5p."], "caution": "The crystal's structure or ground state is in some doubt; see the notes after the results.", "structure": {"cell": {"a": 4.223, "c": 9.527}, "sites": [["Ba", "2g", 0, 0, 0.244], ["Ni", "1c", "1/3", "2/3", 0], ["Cu", "1f", "2/3", "1/3", 0.5], ["As", "1d", "1/3", "2/3", 0.5], ["As", "1e", "2/3", "1/3", 0]], "relaxed_in": "r²SCAN", "starting_structure": "a calculated one from the Open Quantum Materials Database"}, "values": {"filled_shells": {"Ba 5p": {"electrons_per_atom": 6.0, "centre_eV": -13.43, "lower_mark_eV": -13.8, "upper_mark_eV": -12.6}, "Ni 3d": {"electrons_per_atom": 9.0, "centre_eV": -1.18, "lower_mark_eV": -2.6, "upper_mark_eV": -0.4}, "Cu 3d": {"electrons_per_atom": 9.8, "centre_eV": -2.76, "lower_mark_eV": -3.5, "upper_mark_eV": -1.7}, "As 4s": {"electrons_per_atom": 1.7, "centre_eV": -10.42, "lower_mark_eV": -11.7, "upper_mark_eV": -8.4}, "As 4p": {"electrons_per_atom": 4.5, "centre_eV": -2.5, "lower_mark_eV": -4.3, "upper_mark_eV": -0.6}}, "states_at_the_fermi_level_per_eV_per_atom": 0.42, "mean_states_per_eV_per_atom_in_ranges_from_the_fermi_level": {"−1.5 to 0 eV": 1.33, "−0.3 to 0 eV": 0.81, "0 to 0.3 eV": 0.26, "0 to 1.5 eV": 0.38}, "shares_at_the_fermi_level_percent": {"Ni 3d": 46, "As 4p": 31, "Ba 5d": 12, "Cu 3d": 5, "As 4s": 1, "the rest": 5}, "states_at_the_fermi_level_per_eV_per_atom_of_its_element": {"Ba 5d": 0.16, "Ni 3d": 1.15, "Cu 3d": 0.13, "As 4s": 0.01, "As 4p": 0.39}}, "ground_state": {"method": "r²SCAN", "program": "our DFT code", "energy_above_hull_meV_per_atom": 44, "magnetic_order": "ferromagnetic", "kind_of_order_is_decided_in_this_method": false}, "notes_on_the_results": {"notes": ["Within 1.5 eV of the Fermi level the density of states, per eV and atom and averaged over about 0.1 eV, is highest (2.69) at −1.15 eV. It stays above half of that from −1.38 to −0.83 eV. Within 1.5 eV of the Fermi level it is lowest (0.21) at +0.50 eV.", "The remaining notes are on the crystal's structure and ground state.", "The magnetic order is undecided, since the lowest states are too close to rank with confidence. DFT often gives a metal weak moments that the real one lacks, so this one's may not be real."]}, "run_times": {"this_property": ["Our DFT code, r²SCAN single point with density of states, 6 runs (6 atoms, 2,268-point k-mesh for the density of states, spin-polarised): from 45 s (400 k-points) to 2.0 min (1,350 k-points) on 16 vCPUs (AMD EPYC), summing to 9.5 min.", "Of these, the runs added for the analysis of the shells (methods run: r²SCAN) used 78 vCPU-minutes.", "Of these, the runs added for the analysis of the Fermi level (methods run: r²SCAN) used 75 vCPU-minutes.", "A calculation may also rest on runs that weren't added for it."]}}